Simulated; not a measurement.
{"formula": "InS", "space_group": "P6_3/mmc", "property": "relaxed structure and formation energy", "method": {"name": "r²SCAN+rVV10", "program": "dft", "known_error": "On layered crystals in our tests, it missed measured formation enthalpies by 0.08 eV per atom and volumes by 1.9% on average. Its competing phases and elements may have used any of our builds. Put on one zero, their energies agreed within 0.13 meV per atom in nine of ten, but about one magnetic run in fifty ended in another state."}, "notes": ["A learned potential took the relaxation's first steps, and DFT finished it. No distortion of lower symmetry was looked for, except any that an order of spins or orbitals brings, so the crystal may be unstable against one.", "The hull is built from a list of measured and predicted phases of these elements, in the same method. Most of those were relaxed by a learned potential and then loosely by DFT, which in a few left the potential's cell as it was.", "The formation energy is relative to fcc In and orthorhombic S₈.", "The gap in r²SCAN+rVV10 is typically 20 to 30% too narrow, by our tests."], "structure": {"cell": {"a": 3.869, "c": 16.212}, "sites": [["In", "4e", 0, 0, 0.164], ["S", "4f", "1/3", "2/3", 0.0917]], "relaxed_in": "r²SCAN+rVV10", "before_relaxation": {"source": "a calculated one from the Alexandria database", "space_group": "P6_3/mmc", "cell": {"a": 3.917, "c": 17.398}, "sites": [["In", "4e", 0, 0, 0.1688], ["S", "4f", "1/3", "2/3", 0.1011]]}}, "values": {"formation_energy_eV_per_atom": -0.692, "energy_above_hull_meV_per_atom": 15, "cohesive_energy_eV_per_atom": 3.55, "band_gap_eV": 1.17, "gap_is_direct": true, "least_direct_gap_eV": 1.17, "density_g_per_cm3": 4.64, "volume_Å3_per_atom": 26.27, "magnetic_order": "none", "dimensions_of_bonding": 2, "is_polar": false, "nearest_neighbours_Å": {"In–S": 2.52}, "neighbours": {"In": "3 S at 2.52 Å and 1 In at 2.79 Å [InS₃, with angles of 100°]", "S": "3 In at 2.52 Å"}, "lowest_mixture_of_other_formulas": [{"formula": "In6S7", "space_group": "P2_1/m", "share_of_atoms": 0.65, "formation_energy_eV_per_atom": -0.719, "structure_is_from": "the Materials Project"}, {"formula": "In4S3", "space_group": "Pnnm", "share_of_atoms": 0.35, "formation_energy_eV_per_atom": -0.584, "structure_is_by_analogy": true}], "energy_above_that_mixture_meV_per_atom": -20}, "measured": ["Measured on InS (Pnnm): band gap 1.9 eV (single crystal, 300 K, optical measurements).", "Measured on InS (orthorhombic, Pnnm): band gap 1.9 eV.", "Measured on InS (β, orthorhombic, Pnnm): band gap 2.07 eV (indirect).", "Measured on InS (Pnnm): density 5.18 g/cm³.", "Measured on InS (Pnnm): formation enthalpy -138.1 kJ/mol (298.15 K).", "Measured on InS (Pnnm): formation enthalpy -33 kcal/mol (298 K).", "Measured on InS (β, orthorhombic): smallest direct gap 2.58 eV.", "Measured on InS (Pnnm): volume 23.29 Å³/atom (diffraction)."], "notes_on_the_results": {"notes": ["Through its 3 S, In shares corners with 6 In (In–S–In 100°).", "The strongest bonds, judged by their lengths, form layers, and the shortest contact between those is S–S at 3.72 Å.", "The crystal lies 15 meV per atom above another structure of this formula, a measured one (COD 1540925) in space group Pnnm. That structure has a formation energy of −0.706 eV per atom and 23.7 Å³ per atom, and is listed with 8 atoms in its primitive cell. On its own mesh of k-points, that structure's gap is 1.6 eV in r²SCAN+rVV10.", "No moments survive from a start with parallel spins.", "The band gap is direct, at Γ."]}, "run_times": {"relaxation_and_ground_state": ["The learned potential PET-MAD, first guess at the structure, which DFT may not use (8 atoms): 12 s on 4 vCPUs (AMD EPYC).", "r²SCAN+rVV10 single point (8 atoms, 72 k-points, spin-polarised): 8 s on 4 vCPUs (AMD EPYC).", "r²SCAN+rVV10 relaxation (8 atoms, 72 k-points, 7 steps): 11 s on 4 vCPUs (AMD EPYC).", "r²SCAN+rVV10 relaxation (8 atoms, 300 k-points, 5 steps): 10 s on 16 vCPUs (AMD EPYC).", "r²SCAN+rVV10 single point with band energies, 2 runs (8 atoms, 72 k-points): 8 s (bands at 3 k-points) and 10 s (bands at 56 k-points) on 4 vCPUs (AMD EPYC).", "Together these used 5.9 vCPU-minutes."]}}